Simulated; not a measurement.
{"formula": "VSi2O6", "space_group": "Pbca", "property": "band gap", "method": {"name": "HSE06, without phonons or spin–orbit coupling", "program": "dft", "known_error": "In our tests on seven magnetic oxides of Ti or V, HSE06's gap was 0.9 to 2.2 eV wider than the measured one."}, "notes": ["HSE06's band edges were sought on its k-mesh, at points where the ground state's bands lie at or near their edges, and where its own levels pointed to a narrower gap. So a place that symmetry doesn't fix is usually taken from those bands, and is only rough.", "Excitations within a partly filled d shell can absorb light far below this gap.", "Coordinates of k are in the reciprocal axes of the conventional cell.", "The remaining notes are on the crystal's structure and ground state.", "r²SCAN+U can choose the wrong magnetic order, or give one to a crystal that really has none.", "A U can give moments to a compound with one d electron that really has none, as it does the metal SrVO₃, and VO₂, whose ions really pair."], "values": {"band_gap_eV": 2.78, "gap_type": "direct", "valence_top_at": "near k = (0.37, 0.02, 0.34)", "conduction_bottom_at": "near k = (0.37, 0.02, 0.34)", "least_direct_gap_eV": 2.78, "sizes_of_the_largest_moments_within_atomic_spheres_μB": {"V": 0.77}}, "structure": {"cell": {"a": 5.276, "b": 17.755, "c": 8.67}, "sites": [["V", "8c", 0.1183, 0.1254, 0.1475], ["Si", "8c", 0.0534, 0.7241, 0.6632], ["Si", "8c", 0.2109, 0.0244, 0.8342], ["O", "8c", 0.0128, 0.6938, 0.4906], ["O", "8c", 0.0435, 0.5552, 0.7456], ["O", "8c", 0.0693, 0.6825, 0.1796], ["O", "8c", 0.1821, 0.1952, 0.7343], ["O", "8c", 0.2071, 0.5677, 0.3211], ["O", "8c", 0.2195, 0.0569, 0.0095]], "relaxed_in": "r²SCAN+U (U = 1 eV on V)", "starting_structure": "a calculated one from the Alexandria database"}, "ground_state": {"method": "r²SCAN+U", "program": "dft", "energy_above_hull_meV_per_atom": 68, "band_gap_eV": 1.15, "magnetic_order": "ferromagnetic"}, "notes_on_the_results": {"notes": ["Both edges belong to the majority spin.", "The valence bands are as high at the zone-boundary point k = (0.5, 0, 0), to within 0.01 eV.", "The remaining notes are on the crystal's structure and ground state.", "Another structure of this formula, one from the Materials Project in space group P-1, lies 8 meV per atom below the crystal."]}, "run_times": {"this_property": ["HSE06 single point with band energies (72 atoms, 8 k-points, bands at 7 k-points, spin-polarised): 2.3 min on 32 vCPUs (AMD EPYC)."]}}